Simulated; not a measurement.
{"formula": "Sr2CaAu6", "space_group": "P6/mmm", "property": "orbital make-up of the electronic states", "method": {"name": "r²SCAN, with Löwdin's projections of the states", "program": "our DFT code", "known_error": "In our tests on 61 crystals, our DFT code and VASP agreed within 0.05 eV on a centre and 1 point on a share nine times in ten, but another choice of orbitals often changes a share by 10 to 60% of itself, and typically moves a centre by 0.1 eV, or by 0.3 for an early metal's d and 0.7 for a metal's p."}, "notes": ["Our DFT code projects the states on free atoms' orbitals, made orthogonal by Löwdin's method, and our own script averages over energy, so counts and shares are approximate.", "A shell's centre is the mean energy of the middle 80% of its filled states, over all its element's atoms, and its marks are the means around their 10% and 90% points. Its count includes its share of the bonds, so a formally empty shell has one too.", "Energies are from the Fermi level, and states are counted down to −12 eV. A shell may have gaps between its marks, so its centre is a mean and needn't be a level. Weight in a distant band can pull a mark far out, and the centre too.", "Densities of states are of both spins, and are converged to about 5%, except beside narrow peaks and in dips. Those at the Fermi level are averaged over about 0.1 eV, so beside a steep edge they take in its tail.", "The empty d shells of Sr and Ca are projected on for the shares, and not for the counts.", "The d shells of Sr and Ca are wide enough to take in part of the neighbours' states, so their weight at the Fermi level can be too high.", "These states are calculated without spin–orbit coupling, which would split Au 5d."], "caution": "Some of these results are doubtful; see the notes after them.", "values": {"filled_shells": {"Au 5d": {"electrons_per_atom": 9.8, "centre_eV": -4.43, "lower_mark_eV": -5.8, "upper_mark_eV": -3.1}}, "states_at_the_fermi_level_per_eV_per_atom": 0.31, "mean_states_per_eV_per_atom_in_ranges_from_the_fermi_level": {"−1.5 to 0 eV": 0.25, "−0.3 to 0 eV": 0.28, "0 to 0.3 eV": 0.3, "0 to 1.5 eV": 0.51}, "shares_at_the_fermi_level_percent": {"Sr 4d": 24, "Au 5d": 11, "Ca 3d": 9, "the rest": 57}, "states_at_the_fermi_level_per_eV_per_atom_of_its_element": {"Sr 4d": 0.34, "Ca 3d": 0.24, "Au 5d": 0.05}}, "structure": {"cell": {"a": 8.197, "c": 3.794}, "sites": [["Sr", "2c", "1/3", "2/3", 0], ["Ca", "1a", 0, 0, 0], ["Au", "6k", 0.3316, 0, 0.5]], "relaxed_in": "r²SCAN", "starting_structure": "a calculated one from the Alexandria database"}, "ground_state": {"method": "r²SCAN", "program": "our DFT code", "energy_above_hull_meV_per_atom": 19, "magnetic_order": "none"}, "notes_on_the_results": {"notes": ["Within 1.5 eV of the Fermi level the density of states, per eV and atom and averaged over about 0.1 eV, is highest (0.64) at +0.65 eV. Within 1.5 eV of the Fermi level it is lowest (0.22) at −1.10 eV.", "The rest of the states lies in shells that aren't named, such as most elements' outer s, or in no orbital, as between the atoms. At the Fermi level it is so large that the named shells are a poor description. Most metals' empty p shells aren't projected on, so their neighbours' counts and shares take in part of that weight."]}, "run_times": {"this_property": ["Our DFT code, r²SCAN single point with density of states, 2 runs (9 atoms, 225 k-points, 1,700-point k-mesh for the density of states): 14 to 18 s each on 16 vCPUs (AMD EPYC).", "Of these, the runs added for the analysis of the shells (methods run: r²SCAN) used 3.7 vCPU-minutes.", "Of these, the runs added for the analysis of the Fermi level (methods run: r²SCAN) used 4.8 vCPU-minutes.", "A calculation may also rest on runs that weren't added for it."]}}